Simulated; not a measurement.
{"material": "NiAl(110) on AlN(11−20) (wurtzite structure)", "family": "metal films on covalent crystals", "design": {"metal": "NiAl(110)", "substrate": "AlN(11-20)"}, "interface": "NiAl(110) on AlN(11−20) (wurtzite structure)", "metal_structure": "caesium chloride", "model": "A clean film on a clean face, at 0 K. It is strained to a common cell with at least six of its atoms to a layer, and never to a smaller one or a multiple of that, even where the two lattices match, so it usually meets the face at many different sites. The work of adhesion is the work to part them, or twice the metal's surface energy if that is less. The contact angle follows from it by the Young–Dupré equation.", "method": "r²SCAN+rVV10 with PAW at 450 eV, in the DFT code. The learned potential PET-MAD searched for the face's reconstruction and the film's placing, and DFT relaxed the lowest that it found, with the ceramic's lower half held and the film's outer layers rigid. There is no dipole correction. Each material's crystal and surface energy, and an insulator's band edges, were calculated once beforehand, and aren't among this design's timed runs.", "check_against_measurements": {"summary": "This method failed its check. The work of adhesion was compared with published wetting, mostly read at second hand. Nearly all is of liquid drops, whose works were divided by 0.78, the median ratio of the liquids' measured tensions to the calculated surface energies. On 27 pairs, changes were 0.65 J/m² off, where 0.45 was allowed and predicting none gives 0.61, and the values were 0.7 J/m² too high on average, perhaps because the measured faces were oxidised. Changes of metal on one crystal were 0.44 off, against 0.70, and changes of crystal 0.92, against 0.36. The angle was not scored, and the height and the barrier are unchecked. Only six of the listed crystals were compared, and no film of Sb, Bi or a compound.", "properties": {}}, "warnings": ["The film is perfectly ordered, and none of its elements is let gather at a face. Its contact angle is only formal."], "caution": "Some of these results are doubtful; see the notes after them.", "work_of_adhesion_J_per_m2": 2.18, "work_to_part_J_per_m2": 2.18, "work_to_part_before_sides_relax_J_per_m2": 3.37, "work_to_part_by_PET_MAD_J_per_m2": 1.66, "given_back_as_sides_relax_J_per_m2": {"film": 0.65, "ceramic": 0.54}, "contact_angle_degrees": 85, "metal_surface_energy_J_per_m2": 2.0, "ceramic_surface_energy_mean_of_both_faces_J_per_m2": 2.71, "first_layer_above_highest_ceramic_atom_angstrom": 2.04, "first_layer_to_nearest_ceramic_atom": {"Al–Al": {"least_angstrom": 2.63, "mean_angstrom": 2.81, "film_atoms": 7, "film_atoms_near_the_least": 6, "near_means_within_angstrom": 0.35}, "Al–N": {"least_angstrom": 1.86, "mean_angstrom": 2.09, "film_atoms": 7, "film_atoms_near_the_least": 6, "near_means_within_angstrom": 0.35}, "Ni–Al": {"least_angstrom": 2.46, "mean_angstrom": 2.55, "film_atoms": 7, "film_atoms_near_the_least": 6, "near_means_within_angstrom": 0.35}, "Ni–N": {"least_angstrom": 2.78, "mean_angstrom": 3.15, "film_atoms": 7, "film_atoms_near_the_least": 2, "near_means_within_angstrom": 0.35}}, "in_the_top_angstrom_of_a_cell_of_the_bare_face": "2 N and 2 Al", "area_angstrom2": 80.2, "film_principal_strains": [0.0489, -0.0541], "angle_as_laid_between_film_shortest_in_plane_bond_and_face_shortest_repeat_degrees": 0.0, "k_mesh": [5, 2, 1], "electron_barrier_with_HSE06_edges_eV": 2.97, "ceramic_HSE06_gap_on_its_mesh_eV": 5.63, "barrier_range_over_the_middle_atoms_eV": 0.26, "barrier_definition": "The bulk's HSE06 conduction edge, lined up on the electrostatic potential at the slab's middle atoms, less the slab's r²SCAN+rVV10 Fermi level. The range is the span of those atoms' line-ups. That span is between single sites of a thin, relaxed slab, and isn't the mean's error. In 173 test designs the innermost atoms alone moved the mean by at most about 0.25 eV.", "bulk_HSE06_and_r2SCAN_edges_seconds_on_16_CPUs": 20, "crystals": ["NiAl is indexed in Pm-3m, with a = 2.857 Å, as DFT relaxed it. It started from the Crystallography Open Database's entry 9008802, which PET-MAD relaxed first."], "structure_relaxed_by_PET_MAD": {"cell_angstrom": [[0.0, 4.973, 0.0], [-16.123, 0.0, 0.0], [0.0, 0.0, 27.1]], "elements": ["Al", "Al", "Al", "Al", "Al", "Al", "N", "N", "N", "N", "N", "N", "Al", "Al", "Al", "N", "N", "N", "Al", "Al", "Al", "N", "N", "N", "Al", "Al", "Al", "N", "N", "N", "Al", "Al", "Al", "N", "N", "N", "Al", "Al", "Al", "Al", "Al", "Al", "N", "N", "N", "N", "N", "N", "Al", "Al", "Al", "Al", "Al", "Al", "N", "N", "N", "N", "N", "N", "Al", "Al", "Al", "N", "N", "N", "Al", "Al", "Al", "N", "N", "N", "Al", "Al", "Al", "Al", "Al", "Al", "Al", "Ni", "Ni", "Ni", "Ni", "Ni", "Ni", "Ni", "Al", "Al", "Al", "Al", "Al", "Al", "Al", "Ni", "Ni", "Ni", "Ni", "Ni", "Ni", "Ni", "Al", "Al", "Al", "Al", "Al", "Al", "Al", "Ni", "Ni", "Ni", "Ni", "Ni", "Ni", "Ni", "Al", "Al", "Al", "Al", "Al", "Al", "Al", "Ni", "Ni", "Ni", "Ni", "Ni", "Ni", "Ni"], "positions_angstrom": [[-0.736, 4.888, 5.665], [-6.111, 4.888, 5.665], [-11.485, 4.888, 5.665], [-4.64, 2.401, 5.665], [-10.015, 2.401, 5.665], [-15.389, 2.401, 5.665], [-0.895, 3.124, 5.5], [-6.269, 3.124, 5.5], [-11.644, 3.124, 5.5], [-4.481, 0.638, 5.5], [-9.856, 0.638, 5.5], [-15.23, 0.638, 5.5], [-3.575, 0.017, 6.987], [-8.949, 0.017, 6.987], [-14.324, 0.017, 6.987], [-3.582, 3.092, 7.018], [-8.956, 3.092, 7.018], [-14.33, 3.092, 7.018], [-1.8, 2.504, 6.987], [-7.175, 2.504, 6.987], [-12.549, 2.504, 6.987], [-1.794, 0.606, 7.019], [-7.168, 0.606, 7.019], [-12.542, 0.606, 7.019], [-0.896, 0.004, 8.59], [-6.27, 0.004, 8.59], [-11.645, 0.004, 8.59], [-0.896, 3.078, 8.59], [-6.27, 3.078, 8.59], [-11.645, 3.078, 8.59], [-4.479, 2.49, 8.59], [-9.853, 2.49, 8.59], [-15.228, 2.49, 8.59], [-4.479, 0.592, 8.59], [-9.853, 0.592, 8.59], [-15.228, 0.592, 8.59], [-3.585, -0.006, 10.12], [-8.977, 0.014, 10.166], [-14.312, -0.002, 10.123], [-1.807, 2.48, 10.106], [-7.174, 2.488, 10.142], [-12.514, 2.493, 10.156], [-3.583, 3.078, 10.119], [-8.975, 3.082, 10.184], [-14.306, 3.075, 10.122], [-1.81, 0.594, 10.101], [-7.178, 0.587, 10.152], [-12.516, 0.592, 10.174], [-0.908, -0.012, 11.617], [-6.249, -0.028, 11.67], [-11.668, 0.028, 11.784], [-4.457, 2.471, 11.663], [-9.826, 2.529, 11.799], [-15.257, 2.457, 11.612], [-0.887, 3.083, 11.638], [-6.235, 3.06, 11.693], [-11.637, 3.098, 11.775], [-4.484, 0.587, 11.683], [-9.859, 0.623, 11.785], [-15.264, 0.579, 11.649], [-3.569, 4.981, 13.205], [-8.908, 5.011, 13.278], [-14.474, 4.934, 13.215], [-3.517, 3.099, 13.134], [-8.808, 3.136, 13.301], [-14.43, 3.056, 13.164], [-1.747, 2.511, 13.183], [-7.044, 2.445, 13.256], [-12.647, 2.502, 13.231], [-1.814, 0.63, 13.091], [-7.081, 0.566, 13.259], [-12.702, 0.624, 13.243], [-12.838, 5.526, 15.216], [-10.636, 7.008, 15.471], [-15.185, 7.495, 14.827], [-19.913, 7.773, 14.972], [-17.482, 5.328, 14.875], [-22.281, 5.043, 14.918], [-24.528, 8.363, 15.317], [-12.777, 8.079, 15.65], [-10.565, 4.558, 15.598], [-15.238, 4.992, 15.587], [-20.028, 10.333, 15.622], [-17.394, 2.914, 15.579], [-22.258, 7.519, 15.592], [-24.553, 5.892, 15.63], [-14.077, 7.288, 17.468], [-11.734, 8.794, 17.594], [-16.442, 6.087, 17.456], [-21.025, 8.356, 17.487], [-18.614, 4.498, 17.431], [-23.347, 6.798, 17.558], [-25.62, 5.298, 17.597], [-11.789, 6.289, 17.524], [-25.602, 7.786, 17.512], [-13.969, 4.782, 17.59], [-18.786, 7.006, 17.448], [-16.276, 8.548, 17.589], [-21.132, 5.889, 17.612], [-23.317, 9.298, 17.43], [-12.94, 5.677, 19.58], [-10.637, 7.097, 19.58], [-15.244, 9.228, 19.58], [-19.85, 6.387, 19.58], [-17.547, 7.808, 19.58], [-22.154, 4.966, 19.58], [-24.457, 8.518, 19.58], [-12.94, 8.163, 19.58], [-10.637, 4.611, 19.58], [-15.244, 6.742, 19.58], [-19.851, 8.873, 19.58], [-17.547, 5.321, 19.58], [-22.154, 7.453, 19.58], [-24.457, 6.032, 19.58], [-14.092, 7.453, 21.6], [-11.789, 8.873, 21.6], [-16.396, 6.032, 21.6], [-21.002, 8.163, 21.6], [-18.699, 4.611, 21.6], [-23.306, 6.742, 21.6], [-25.609, 5.321, 21.6], [-11.789, 6.387, 21.6], [-25.609, 7.808, 21.6], [-14.092, 4.966, 21.6], [-18.699, 7.097, 21.6], [-16.396, 8.518, 21.6], [-21.002, 5.677, 21.6], [-23.306, 9.228, 21.6]]}, "structure_relaxed_by_DFT": {"cell_angstrom": [[0.0, 4.973, 0.0], [-16.123, 0.0, 0.0], [0.0, 0.0, 27.1]], "elements": ["Al", "Al", "Al", "Al", "Al", "Al", "N", "N", "N", "N", "N", "N", "Al", "Al", "Al", "N", "N", "N", "Al", "Al", "Al", "N", "N", "N", "Al", "Al", "Al", "N", "N", "N", "Al", "Al", "Al", "N", "N", "N", "Al", "Al", "Al", "Al", "Al", "Al", "N", "N", "N", "N", "N", "N", "Al", "Al", "Al", "Al", "Al", "Al", "N", "N", "N", "N", "N", "N", "Al", "Al", "Al", "N", "N", "N", "Al", "Al", "Al", "N", "N", "N", "Al", "Al", "Al", "Al", "Al", "Al", "Al", "Ni", "Ni", "Ni", "Ni", "Ni", "Ni", "Ni", "Al", "Al", "Al", "Al", "Al", "Al", "Al", "Ni", "Ni", "Ni", "Ni", "Ni", "Ni", "Ni", "Al", "Al", "Al", "Al", "Al", "Al", "Al", "Ni", "Ni", "Ni", "Ni", "Ni", "Ni", "Ni", "Al", "Al", "Al", "Al", "Al", "Al", "Al", "Ni", "Ni", "Ni", "Ni", "Ni", "Ni", "Ni"], "positions_angstrom": [[-0.736, 4.888, 5.665], [-6.111, 4.888, 5.665], [-11.485, 4.888, 5.665], [-4.64, 2.401, 5.665], [-10.015, 2.401, 5.665], [-15.389, 2.401, 5.665], [-0.895, 3.124, 5.5], [-6.269, 3.124, 5.5], [-11.644, 3.124, 5.5], [-4.481, 0.638, 5.5], [-9.856, 0.638, 5.5], [-15.23, 0.638, 5.5], [-3.575, 0.017, 6.987], [-8.949, 0.017, 6.987], [-14.324, 0.017, 6.987], [-3.582, 3.092, 7.018], [-8.956, 3.092, 7.018], [-14.33, 3.092, 7.018], [-1.8, 2.504, 6.987], [-7.175, 2.504, 6.987], [-12.549, 2.504, 6.987], [-1.794, 0.606, 7.019], [-7.168, 0.606, 7.019], [-12.542, 0.606, 7.019], [-0.896, 0.004, 8.59], [-6.27, 0.004, 8.59], [-11.645, 0.004, 8.59], [-0.896, 3.078, 8.59], [-6.27, 3.078, 8.59], [-11.645, 3.078, 8.59], [-4.479, 2.49, 8.59], [-9.853, 2.49, 8.59], [-15.228, 2.49, 8.59], [-4.479, 0.592, 8.59], [-9.853, 0.592, 8.59], [-15.228, 0.592, 8.59], [-3.585, -0.005, 10.123], [-8.978, 0.013, 10.164], [-14.314, -0.0, 10.126], [-1.805, 2.482, 10.11], [-7.172, 2.487, 10.14], [-12.512, 2.494, 10.158], [-3.58, 3.078, 10.115], [-8.973, 3.081, 10.176], [-14.304, 3.076, 10.119], [-1.811, 0.596, 10.098], [-7.181, 0.587, 10.14], [-12.518, 0.593, 10.166], [-0.91, -0.008, 11.621], [-6.25, -0.029, 11.661], [-11.672, 0.03, 11.78], [-4.458, 2.471, 11.663], [-9.822, 2.53, 11.794], [-15.255, 2.462, 11.615], [-0.885, 3.088, 11.632], [-6.232, 3.062, 11.676], [-11.632, 3.102, 11.76], [-4.486, 0.588, 11.672], [-9.863, 0.625, 11.767], [-15.268, 0.585, 11.64], [-3.575, 4.984, 13.209], [-8.91, 5.018, 13.264], [-14.48, 4.942, 13.219], [-3.523, 3.101, 13.128], [-8.8, 3.137, 13.288], [-14.427, 3.062, 13.158], [-1.751, 2.516, 13.183], [-7.036, 2.438, 13.249], [-12.639, 2.508, 13.226], [-1.815, 0.633, 13.09], [-7.086, 0.562, 13.222], [-12.707, 0.632, 13.23], [-12.836, 5.518, 15.187], [-10.66, 7.034, 15.432], [-15.203, 7.536, 14.826], [-19.918, 7.805, 14.969], [-17.5, 5.377, 14.886], [-22.308, 5.093, 14.912], [-24.533, 8.375, 15.279], [-12.791, 8.096, 15.62], [-10.569, 4.579, 15.587], [-15.232, 5.042, 15.587], [-20.036, 10.347, 15.612], [-17.425, 2.937, 15.577], [-22.265, 7.529, 15.566], [-24.586, 5.918, 15.608], [-14.085, 7.225, 17.397], [-11.73, 8.759, 17.555], [-16.478, 6.106, 17.418], [-21.049, 8.396, 17.437], [-18.613, 4.476, 17.385], [-23.368, 6.827, 17.515], [-25.626, 5.302, 17.57], [-11.791, 6.254, 17.461], [-25.608, 7.792, 17.443], [-13.951, 4.718, 17.551], [-18.831, 6.984, 17.389], [-16.261, 8.554, 17.554], [-21.168, 5.925, 17.584], [-23.335, 9.331, 17.353], [-12.954, 5.681, 19.532], [-10.65, 7.102, 19.532], [-15.257, 9.233, 19.532], [-19.864, 6.391, 19.532], [-17.56, 7.812, 19.532], [-22.167, 4.97, 19.532], [-24.47, 8.522, 19.532], [-12.954, 8.167, 19.532], [-10.65, 4.615, 19.532], [-15.257, 6.746, 19.532], [-19.864, 8.878, 19.532], [-17.56, 5.326, 19.532], [-22.167, 7.457, 19.532], [-24.47, 6.036, 19.532], [-14.105, 7.457, 21.552], [-11.802, 8.878, 21.552], [-16.409, 6.036, 21.552], [-21.015, 8.167, 21.552], [-18.712, 4.615, 21.552], [-23.319, 6.746, 21.552], [-25.622, 5.326, 21.552], [-11.802, 6.391, 21.552], [-25.622, 7.812, 21.552], [-14.105, 4.97, 21.552], [-18.712, 7.102, 21.552], [-16.408, 8.522, 21.552], [-21.015, 5.681, 21.552], [-23.319, 9.233, 21.552]]}, "notes_on_the_results": {"warnings": ["The first layer's atoms have moved sideways against one another by 1.2 Å in rms, so that layer has turned or rearranged under the rest of the film, and the results are for that structure. In PET-MAD this placing takes 1.66 J/m² to part, against a median of 1.30 for all 16.", "Relaxed from where they part, the two sides would give 2.31 J/m². The work to part is less, since a side lies lower when it's relaxed as it was first made."]}, "run_times": ["search of a film's placings with PET-MAD (128 atoms): 106 s on 16 vCPUs (Intel Xeon).", "r²SCAN+rVV10 relaxation of a slab, 5 runs (56 to 128 atoms): 126 to 1,038 s each on 16 vCPUs (AMD EPYC, Intel Xeon).", "r²SCAN+rVV10 levels of a slab (128 atoms): 85 s on 16 vCPUs (AMD EPYC)."]}